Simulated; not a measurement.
{"material": "amorphous Nb₂Ti₂O₉ on GaN", "family": "amorphous insulators on GaN and silicon carbide", "design": {"channel": "GaN", "host": "Ti", "guest": "Nb", "share": 0.5, "nitrogen": 0}, "what": "one cell of amorphous Nb₂Ti₂O₉", "formula": "Nb16Ti16O72", "method": "Quenched from the melt with the learned potential PET-MAD, which also gave the vibrations, and relaxed with its cell in r²SCAN (our DFT code). The gap with vibrations is from one snapshot, so its difference from the gap at rest is noisy. A gap is at Γ. It passes over one filled level for every 20 anions, and up to as many empty ones that are spread over fewer than ten atoms. The optical permittivity is from r²SCAN in VASP.", "check_against_measurements": {"summary": "Barriers for holes were compared with 18 photoemission values from three groups, mostly of simple oxides on GaN. A change of insulator within one group's values was 0.63 eV off, against 1.03 eV for predicting no change, but among the metal oxides alone it was hardly better than predicting no change. Barriers for electrons failed the same check (1.6 eV off, no better than no change), and oxynitrides, the interface's own dipole and the other properties are unchecked.", "properties": {"barrier for holes": {"bar": "missed, with an error in a change of 0.63 eV, where 0.5 was allowed and predicting no change gives 1.03", "least_change_taken_as_resolved": "0.65 eV"}}, "failed": {"barrier for electrons": "an error in a change of 1.63 eV, against a bar of 0.50 and 1.60 for predicting no change"}}, "known_limit": "Against 12 measured cases on GaN and SiC, ten of this method's conduction edges were within about 0.8 eV, as often high as low. MgO's was about 3 eV too low, and that of an oxide of Al and Ti 1.5 eV too high. So a change in the barrier for electrons between insulators was no better than predicting none.", "caveats": ["By our own rule, a cell is partly crystallised if its cations' strongest Bragg peak is over half a perfect crystal's. Glassy ones have 0.15 to 0.4 of it, and some lie between.", "The hybrid's gaps of these glasses can miss those of real films by about 2 eV either way. Silica's is 9.9 eV against a measured 8.9 (Afanas'ev and Stesmans, 2000), and MgO's barriers on GaN are 2.3 eV for holes and 0.1 for electrons, against a measured 1.2 and 2.8 (Supardan and colleagues, 2019)."], "quench_ps": 14.1, "partly_crystallised": false, "density_g_cm3": 2.961, "optical_permittivity_zz": 3.844, "gap_ev": {"r2scan": 3.483, "hse06": 4.606, "dielectric_dependent_pbe0": 5.465, "dielectric_dependent_pbe0_with_vibrations": 5.103}, "cations": {"Nb": {"anions_around": 5.438, "median_bond_angstrom": 1.937}, "Ti": {"anions_around": 5.0, "median_bond_angstrom": 1.866}}, "largest_force_left_ev_angstrom": 0.047, "structure_from_learned_potential": {"lattice_angstrom": [[12.447, 0.0, 0.0], [0.0, 12.447, 0.0], [0.0, 0.0, 12.447]], "sites_fractional": [["Nb", 0.7319, 0.908, 0.9283], ["Nb", 0.797, 0.1366, 0.0616], ["O", 0.6108, 0.854, 0.8535], ["O", 0.9314, 0.7696, 0.1901], ["O", 0.015, 0.0126, 0.8214], ["O", 0.0609, 0.3398, 0.3608], ["O", 0.1206, 0.0459, 0.4644], ["Ti", 0.9603, 0.3356, 0.6228], ["O", 0.9225, 0.1644, 0.3874], ["O", 0.0554, 0.8194, 0.4036], ["Nb", 0.529, 0.2241, 0.4333], ["O", 0.0898, 0.0774, 0.0461], ["O", 0.3897, 0.0976, 0.4291], ["Ti", 0.2987, 0.3146, 0.5284], ["Nb", 0.2596, 0.0728, 0.3621], ["Nb", 0.012, 0.1951, 0.8407], ["O", 0.5721, 0.9918, 0.313], ["O", 0.2512, 0.9174, 0.373], ["O", 0.2912, 0.3764, 0.663], ["O", 0.2945, 0.6634, 0.3877], ["O", 0.4647, 0.9234, 0.5154], ["Nb", 0.1045, 0.7098, 0.8942], ["Ti", 0.0682, 0.1852, 0.4269], ["O", 0.6489, 0.3136, 0.4454], ["Ti", 0.382, 0.1363, 0.1021], ["O", 0.833, 0.2738, 0.559], ["O", 0.6955, 0.2257, 0.099], ["Ti", 0.6113, 0.0983, 0.2223], ["O", 0.6606, 0.8166, 0.4668], ["O", 0.4185, 0.7734, 0.712], ["O", 0.1473, 0.7068, 0.2279], ["O", 0.3537, 0.1863, 0.6146], ["O", 0.2149, 0.7737, 0.5498], ["O", 0.9215, 0.273, 0.757], ["Ti", 0.1418, 0.8918, 0.4878], ["O", 0.7057, 0.0489, 0.9541], ["Ti", 0.4745, 0.8719, 0.8031], ["Ti", 0.8452, 0.0351, 0.3279], ["O", 0.5284, 0.2079, 0.285], ["O", 0.97, 0.558, 0.265], ["O", 0.245, 0.4496, 0.4743], ["O", 0.0609, 0.9183, 0.6392], ["Ti", 0.2161, 0.5887, 0.4848], ["Ti", 0.5398, 0.8818, 0.404], ["O", 0.5188, 0.0884, 0.1093], ["O", 0.8473, 0.3875, 0.3496], ["O", 0.213, 0.4875, 0.0825], ["Ti", 0.0164, 0.9817, 0.9676], ["O", 0.3325, 0.2709, 0.049], ["O", 0.5544, 0.1256, 0.5473], ["O", 0.3997, 0.8584, 0.9278], ["O", 0.2704, 0.9847, 0.618], ["O", 0.4296, 0.3292, 0.4655], ["Nb", 0.1646, 0.0102, 0.7255], ["O", 0.2336, 0.9815, 0.8481], ["Nb", 0.9849, 0.4585, 0.3861], ["Ti", 0.1959, 0.6343, 0.0977], ["O", 0.0934, 0.2878, 0.9203], ["O", 0.8616, 0.8095, 0.609], ["O", 0.1307, 0.1555, 0.7394], ["Ti", 0.9364, 0.866, 0.7205], ["O", 0.0633, 0.6475, 0.0259], ["O", 0.047, 0.2442, 0.5605], ["Nb", 0.2007, 0.4614, 0.7457], ["O", 0.2496, 0.5889, 0.6463], ["O", 0.7366, 0.8318, 0.0599], ["O", 0.2527, 0.4118, 0.8779], ["O", 0.9072, 0.1499, 0.9406], ["O", 0.91, 0.1938, 0.1523], ["Nb", 0.2105, 0.3515, 0.0182], ["Ti", 0.8389, 0.8819, 0.165], ["Ti", 0.0522, 0.1644, 0.159], ["O", 0.1114, 0.8685, 0.9762], ["O", 0.8253, 0.9074, 0.8087], ["O", 0.8884, 0.9497, 0.0244], ["O", 0.8624, 0.9702, 0.4617], ["O", 0.3176, 0.1049, 0.2276], ["O", 0.4655, 0.002, 0.7356], ["O", 0.9491, 0.4544, 0.5329], ["O", 0.1184, 0.1313, 0.2844], ["O", 0.1321, 0.5847, 0.8251], ["O", 0.4519, 0.8014, 0.3149], ["Nb", 0.7937, 0.2667, 0.4181], ["Nb", 0.4218, 0.0566, 0.5991], ["Nb", 0.0055, 0.7009, 0.3003], ["O", 0.2016, 0.7835, 0.781], ["O", 0.3376, 0.6597, 0.169], ["O", 0.9398, 0.9916, 0.2301], ["O", 0.0719, 0.4098, 0.7058], ["O", 0.2847, 0.8667, 0.144], ["O", 0.9851, 0.7646, 0.8112], ["O", 0.1207, 0.288, 0.1236], ["Nb", 0.8104, 0.8274, 0.4625], ["Nb", 0.2725, 0.8955, 0.9983], ["O", 0.7481, 0.0339, 0.1712], ["O", 0.8766, 0.71, 0.398], ["Nb", 0.3149, 0.7606, 0.2697], ["O", 0.0812, 0.5914, 0.4275], ["Ti", 0.2796, 0.7355, 0.6752], ["O", 0.2238, 0.2203, 0.4369], ["O", 0.3177, 0.04, 0.021], ["O", 0.2449, 0.718, 0.9846], ["O", 0.7819, 0.8848, 0.3023], ["O", 0.7268, 0.1426, 0.3441]]}, "structure_after_r2scan": {"lattice_angstrom": [[12.684, -0.131, -0.202], [-0.131, 12.065, 0.067], [-0.202, 0.067, 12.479]], "sites_fractional": [["Nb", 0.739, 0.9135, 0.9243], ["Nb", 0.8122, 0.1684, 0.0467], ["O", 0.6116, 0.8585, 0.8575], ["O", 0.9261, 0.7661, 0.1845], ["O", 0.0246, 0.9997, 0.8144], ["O", 0.0549, 0.3395, 0.3518], ["O", 0.1272, 0.0472, 0.472], ["Ti", 0.9732, 0.3396, 0.6246], ["O", 0.9187, 0.1684, 0.3847], ["O", 0.0454, 0.8258, 0.394], ["Nb", 0.5192, 0.2279, 0.4483], ["O", 0.0934, 0.0508, 0.0624], ["O", 0.3882, 0.0978, 0.4338], ["Ti", 0.2903, 0.3168, 0.5351], ["Nb", 0.2573, 0.0746, 0.3643], ["Nb", 0.0283, 0.1851, 0.8331], ["O", 0.5654, 0.9847, 0.3202], ["O", 0.2456, 0.9137, 0.3766], ["O", 0.3074, 0.3692, 0.674], ["O", 0.2862, 0.6564, 0.3898], ["O", 0.4652, 0.9149, 0.5229], ["Nb", 0.1003, 0.7051, 0.8905], ["Ti", 0.0654, 0.1883, 0.4221], ["O", 0.6467, 0.3082, 0.4654], ["Ti", 0.3832, 0.1449, 0.11], ["O", 0.8414, 0.2661, 0.5689], ["O", 0.7527, 0.2878, 0.0103], ["Ti", 0.6054, 0.0999, 0.2371], ["O", 0.6623, 0.8108, 0.4612], ["O", 0.4129, 0.7735, 0.7265], ["O", 0.1402, 0.707, 0.2268], ["O", 0.3279, 0.1611, 0.6176], ["O", 0.1929, 0.7568, 0.5418], ["O", 0.9364, 0.2717, 0.7598], ["Ti", 0.1327, 0.8899, 0.4885], ["O", 0.727, 0.0592, 0.9471], ["Ti", 0.4726, 0.8713, 0.8192], ["Ti", 0.8388, 0.0402, 0.3223], ["O", 0.5313, 0.2129, 0.2998], ["O", 0.9604, 0.553, 0.2618], ["O", 0.2279, 0.4475, 0.4943], ["O", 0.057, 0.9127, 0.6323], ["Ti", 0.2062, 0.5986, 0.4907], ["Ti", 0.5362, 0.8725, 0.4115], ["O", 0.5179, 0.1006, 0.1182], ["O", 0.8389, 0.3854, 0.3601], ["O", 0.2101, 0.4845, 0.0845], ["Ti", 0.0123, 0.9747, 0.9658], ["O", 0.3527, 0.2848, 0.0517], ["O", 0.5421, 0.1295, 0.5668], ["O", 0.3966, 0.861, 0.9408], ["O", 0.2713, 0.9377, 0.6271], ["O", 0.4211, 0.3332, 0.4769], ["Nb", 0.1678, 0.997, 0.7252], ["O", 0.2381, 0.9877, 0.8514], ["Nb", 0.9781, 0.4572, 0.3837], ["Ti", 0.1913, 0.6338, 0.0969], ["O", 0.1168, 0.2736, 0.9152], ["O", 0.859, 0.8038, 0.6021], ["O", 0.1325, 0.1467, 0.7272], ["Ti", 0.9332, 0.8642, 0.7171], ["O", 0.06, 0.642, 0.0213], ["O", 0.0498, 0.2451, 0.5558], ["Nb", 0.2195, 0.4665, 0.7423], ["O", 0.2595, 0.6004, 0.652], ["O", 0.7211, 0.8511, 0.0646], ["O", 0.2661, 0.423, 0.8806], ["O", 0.9352, 0.126, 0.9414], ["O", 0.9296, 0.2208, 0.1364], ["Nb", 0.2251, 0.3505, 0.0147], ["Ti", 0.837, 0.8793, 0.158], ["Ti", 0.0578, 0.1593, 0.155], ["O", 0.1151, 0.865, 0.9666], ["O", 0.8242, 0.9082, 0.7989], ["O", 0.8922, 0.9119, 0.0083], ["O", 0.8704, 0.9672, 0.4515], ["O", 0.3131, 0.1124, 0.2322], ["O", 0.4577, 0.0026, 0.7473], ["O", 0.953, 0.4583, 0.5344], ["O", 0.1108, 0.1217, 0.2878], ["O", 0.1334, 0.5823, 0.8202], ["O", 0.4445, 0.7941, 0.3219], ["Nb", 0.7876, 0.2622, 0.434], ["Nb", 0.4164, 0.0461, 0.6059], ["Nb", 0.0045, 0.7012, 0.2964], ["O", 0.1914, 0.794, 0.7745], ["O", 0.3281, 0.6584, 0.1751], ["O", 0.9182, 0.0066, 0.2054], ["O", 0.0934, 0.4047, 0.7002], ["O", 0.2779, 0.8691, 0.1481], ["O", 0.9802, 0.7579, 0.8066], ["O", 0.1484, 0.2698, 0.1191], ["Nb", 0.8103, 0.8229, 0.4568], ["Nb", 0.269, 0.8998, 0.0007], ["O", 0.7354, 0.1004, 0.168], ["O", 0.8724, 0.7072, 0.3899], ["Nb", 0.3073, 0.7624, 0.2731], ["O", 0.075, 0.5947, 0.4222], ["Ti", 0.2756, 0.761, 0.6727], ["O", 0.2211, 0.2246, 0.4309], ["O", 0.3177, 0.0488, 0.0255], ["O", 0.2416, 0.7143, 0.9831], ["O", 0.7749, 0.894, 0.2905], ["O", 0.7217, 0.1307, 0.3657]]}, "run_times": ["r²SCAN and HSE06 on the channel's crystal in our DFT code (4 atoms): 11 s on 16 vCPUs (Intel Xeon).", "melt, quench and vibrations of the glass with PET-MAD, 6 runs (104 atoms): 1,582 to 1,771 s each on 4 vCPUs (AMD EPYC).", "r²SCAN relaxation of the glass in our DFT code, 6 runs (104 atoms): 267 to 966 s each on 16 vCPUs (AMD EPYC, Intel Xeon).", "levels of the glass in our DFT code, once with HSE06 and twice with dielectric-dependent PBE0, 6 runs (104 atoms): 393 to 732 s each on 16 vCPUs (AMD EPYC, Intel Xeon).", "melt and quench of the insulator on the channel with PET-MAD, 10 runs (281 atoms): 869 to 2,009 s each on 16 vCPUs (AMD EPYC, Intel Xeon).", "r²SCAN relaxation of the stack in our DFT code, 10 runs (371 atoms): 467 to 696 s each on 16 vCPUs (AMD EPYC, Intel Xeon)."]}